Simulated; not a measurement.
{"formula": "Gd2Ni2O5", "space_group": "P4/mmm", "property": "band gap and magnetic moments under pressure", "method": {"name": "r²SCAN+U (U = 2.4 eV on Ni), from cells of slightly less and more volume with the shape and atoms relaxed, at 0 K", "program": "dft", "known_error": "In our tests of r²SCAN on nine mostly stiff crystals without moments, the gap's dE/d ln V was on average 1.0 eV from the measured one and its dE/dP 7 meV per GPa, though a soft crystal's error per GPa can be many times that, and those tests say nothing of a magnet's slopes."}, "notes": ["The remaining notes are on the crystal's structure and ground state.", "In our tests on oxides, the gap in r²SCAN with a U missed measured ones by 0.5 eV on average, and was about as often too wide as too narrow.", "r²SCAN+U can choose the wrong magnetic order, or give one to a crystal that really has none."], "caution": "Some of these results are doubtful; see the notes after them.", "structure": {"cell": {"a": 3.879, "c": 6.903}, "sites": [["Gd", "1a", 0, 0, 0], ["Gd", "1b", 0, 0, 0.5], ["Ni", "2h", 0.5, 0.5, 0.2757], ["O", "1c", 0.5, 0.5, 0], ["O", "4i", 0, 0.5, 0.2858]], "relaxed_in": "r²SCAN+U (U = 2.4 eV on Ni)", "starting_structure": "a calculated one from the Open Quantum Materials Database"}, "values": {"gap_slope_with_pressure_meV_per_GPa": -31.8, "gap_slope_with_log_volume_eV": 4.47, "least_direct_gap_slope_with_log_volume_eV": null, "log_moment_slope_with_log_volume": 0.1, "hydrostatic_bulk_modulus_GPa": 140}, "ground_state": {"method": "r²SCAN+U", "program": "dft", "energy_above_hull_meV_per_atom": 276, "band_gap_eV": 1.1, "magnetic_order": "antiferromagnetic"}, "notes_on_the_results": {"notes": ["With 2% less and more volume (steps of 0.02 in ln V), and the shape and atoms relaxed, in the same magnetic order, the pressure changes by +2.91 and −2.71 GPa, which is a bulk modulus of 140 GPa. Each 1% of volume changes a by 0.23% and c by 0.55%.", "The r²SCAN+U gap changes by −92 meV when squeezed and by +87 meV when stretched, so dE/d ln V is 4.47 eV and dE/dP is −31.8 meV per GPa.", "The least direct gap changes by −66 meV when squeezed and by +24 meV when stretched. Those make no single slope. The squeezed side alone gives a dE/d ln V of 3.30 eV and the stretched side 1.22, and neither counts as a result.", "The integral of the spin density's size, which is 1.95 μB per atom, changes by −0.22% when squeezed and by +0.20% when stretched, so d ln m/d ln V is 0.10."]}, "run_times": {"this_property": ["r²SCAN+U relaxation in a fixed cell, 5 runs (18 atoms, 192 k-points, spin-polarised): from 29 s (2 steps) to 51 s (4 steps) on 16 vCPUs (AMD EPYC), summing to 3.5 min.", "r²SCAN+U single point with band energies, 3 runs (18 atoms, 192 k-points, bands at 30 k-points, spin-polarised): 20 to 30 s each on 16 vCPUs (AMD EPYC), summing to 70 s.", "Together these used 74 vCPU-minutes."]}}